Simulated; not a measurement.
{"formula": "Tl3YAc2Se6", "space_group": "C2/m", "property": "electric field gradients and quadrupole couplings", "method": {"name": "r²SCAN+rVV10", "program": "dft", "known_error": "In our tests on 74 crystals, 83 quadrupole couplings of various elements lay typically 10% from the measured ones, and within 25% four times in five, though small ones can be far off."}, "notes": ["The gradients are for atoms at rest. Vzz is the tensor's principal value of largest size. A site's number counts its element's sites in the structure's order.", "Spin–orbit coupling is left out, which can move the gradients at and beside Tl. In our tests it moved some heavy elements' by next to nothing, and Bi's in Bi₂Se₃ by over half.", "We haven't compared a gradient at Tl1, Tl2 and Ac with measurement, so the known error doesn't cover it.", "The remaining notes are on the crystal's structure and ground state.", "The gap in r²SCAN+rVV10 is typically 20 to 30% too narrow, by our tests."], "caution": "Some of these results are doubtful; see the notes after them.", "structure": {"cell": {"a": 7.647, "b": 13.214, "c": 8.021, "beta": 108.44}, "sites": [["Tl", "2a", 0, 0, 0], ["Tl", "4g", 0, 0.3316, 0], ["Y", "2d", 0, 0.5, 0.5], ["Ac", "4h", 0, 0.1664, 0.5], ["Se", "4i", 0.2596, 0, 0.7198], ["Se", "8j", 0.2281, 0.3435, 0.7142]], "relaxed_in": "r²SCAN+rVV10", "starting_structure": "a calculated one from the Alexandria database"}, "values": {"sites": {"Tl1": {"Vzz_1e21_V_per_m2": 7.13, "asymmetry": 0.93}, "Tl2": {"Vzz_1e21_V_per_m2": -5.23, "asymmetry": 0.15}, "Y": {"Vzz_1e21_V_per_m2": 1.07, "asymmetry": 0.4}, "Ac": {"Vzz_1e21_V_per_m2": 10.4, "asymmetry": 0.2, "Vzz_axis": "at 57° to its shortest bond (to Se)"}, "Se1": {"Vzz_1e21_V_per_m2": 2.69, "asymmetry": 0.51}, "Se2": {"Vzz_1e21_V_per_m2": 2.31, "asymmetry": 0.44}}}, "ground_state": {"method": "r²SCAN+rVV10", "program": "dft", "energy_above_hull_meV_per_atom": 31, "magnetic_order": "none"}, "notes_on_the_results": {"notes": ["Where the asymmetry is near 1, Vzz's sign and axis say little."]}, "run_times": {"this_property": ["r²SCAN+rVV10 single point with electric field gradients (12 atoms, 96 k-points): 22 s on 16 vCPUs (Intel Xeon)."]}}